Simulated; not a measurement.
{"formula": "C20H44N4NiO4P2S4", "space_group": "P-1", "property": "effective masses", "method": {"name": "r²SCAN+rVV10 without spin–orbit coupling or phonons, as the bare bands' conductivity masses, averaged over each edge's carriers at 300 K", "program": "The DFT code and BoltzTraP2 26.3.1"}, "notes": ["A carrier's mass is the harmonic mean over directions.", "The distance to the next band is the least at one k-point, among the states within 0.1 eV of the edge.", "A density-of-states mass gives the effective density of states at 300 K, and can lie under the conductivity mass where a band isn't parabolic.", "Values are capped at 50 mₑ. A heavier mass is only rough, and the interpolation's noise can make it far too light.", "Coordinates of k are in the reciprocal axes of the conventional cell."], "caution": "Some of these results are doubtful; see the notes after them.", "structure": {"cell": {"a": 8.687, "b": 9.733, "c": 10.419, "alpha": 102.92, "beta": 107.66, "gamma": 102.82}, "sites": [["N", "2i", 0.2023, 0.007, 0.1425], ["N", "2i", 0.2526, 0.8008, 0.2166], ["H", "2i", 0.0161, 0.8801, 0.5382], ["H", "2i", 0.0372, 0.3614, 0.7732], ["H", "2i", 0.0245, 0.0193, 0.3182], ["H", "2i", 0.0464, 0.825, 0.6926], ["H", "2i", 0.0326, 0.4855, 0.2523], ["H", "2i", 0.1338, 0.6617, 0.385], ["H", "2i", 0.1385, 0.5837, 0.0855], ["H", "2i", 0.1423, 0.4316, 0.4773], ["H", "2i", 0.2005, 0.3721, 0.6286], ["H", "2i", 0.2638, 0.6937, 0.9416], ["H", "2i", 0.2638, 0.6386, 0.768], ["H", "2i", 0.2994, 0.1827, 0.5066], ["H", "2i", 0.2692, 0.0747, 0.899], ["H", "2i", 0.3231, 0.4795, 0.2439], ["H", "2i", 0.3602, 0.87, 0.2995], ["H", "2i", 0.3596, 0.4601, 0.5741], ["H", "2i", 0.3722, 0.5663, 0.8976], ["H", "2i", 0.3437, 0.2609, 0.9037], ["H", "2i", 0.4206, 0.6565, 0.3731], ["H", "2i", 0.4477, 0.6249, 0.2075], ["H", "2i", 0.4485, 0.1323, 0.8536], ["H", "2i", 0.465, 0.8888, 0.9011], ["Ni", "1a", 0, 0, 0], ["C", "2i", 0.0337, 0.13, 0.3786], ["C", "2i", 0.0742, 0.605, 0.2708], ["C", "2i", 0.1643, 0.8625, 0.1328], ["C", "2i", 0.2006, 0.6417, 0.1997], ["C", "2i", 0.2152, 0.2331, 0.4452], ["C", "2i", 0.231, 0.3837, 0.5367], ["C", "2i", 0.3401, 0.6648, 0.88], ["C", "2i", 0.358, 0.5981, 0.2593], ["C", "2i", 0.3833, 0.1663, 0.9239], ["C", "2i", 0.5004, 0.2075, 0.0767], ["P", "2i", 0.3591, 0.1544, 0.2586], ["O", "2i", 0.2769, 0.2603, 0.3343], ["O", "2i", 0.4091, 0.2533, 0.1676], ["S", "2i", 0.025, 0.2324, 0.0086], ["S", "2i", 0.4539, 0.8894, 0.6167]], "relaxed_in": "r²SCAN+rVV10", "starting_structure": "a measured one from the Crystallography Open Database"}, "values": {"electron_mass_mₑ": "over 50", "electron_masses_by_direction_mₑ": {"at 19° from [101]": 44, "at 3° from b": "over 50", "at 11° from [10−1]": "over 50"}, "electron_density_of_states_mass_mₑ": 16, "effective_density_of_conduction_states_at_300_K_per_cm3": 1.5e+21, "conduction_bottom_at": "zone-boundary point k = (0.5, 0, 0)", "distance_to_the_next_conduction_band_eV": 1.16, "hole_mass_mₑ": "over 50", "hole_masses_by_direction_mₑ": {"at 9° from b": "over 50", "at 18° from the normal to the bc plane": "over 50", "at 6° from the normal to the ab plane": "over 50"}, "hole_density_of_states_mass_mₑ": 18, "effective_density_of_valence_states_at_300_K_per_cm3": 1.9e+21, "valence_top_at": "zone-boundary point k = (0, 0, 0.5)", "distance_to_the_next_valence_band_eV": 0.13}, "ground_state": {"method": "r²SCAN+rVV10", "program": "dft", "energy_above_hull_meV_per_atom": 119, "magnetic_order": "none"}, "notes_on_the_results": {"notes": ["The conduction band comes within 0.02 eV of its bottom at the zone-boundary point k = (0, 0, 0.5) too.", "Electrons, whose edge lies at the zone-boundary point k = (0.5, 0, 0): 43.8 mₑ at 19° from [101], 160 at 3° from b and 21000 at 11° from [10−1], with a harmonic mean of 100. Their band comes within 0.02 eV of that edge at the zone-boundary point k = (0, 0, 0.5), where the gap counts as direct. Their density-of-states mass, with all bands and valleys, is 15.5 mₑ. At the edge's own wavevector, the next band lies 1.26 eV higher. Among the states within 0.1 eV of the edge, that vertical distance falls to about 1.16 eV.", "Holes, whose edge lies at the zone-boundary point k = (0, 0, 0.5): 290 mₑ at 9° from b, 760 at 18° from the normal to the bc plane and 4400 at 6° from the normal to the ab plane, with a harmonic mean of 600. Their density-of-states mass, with all bands and valleys, is 17.9 mₑ. At the edge's own wavevector, the next band lies 0.15 eV lower. Among the states within 0.1 eV of the edge, that vertical distance falls to about 0.13 eV.", "The gap of these bands, 1.86 eV, is well under HSE06's with spin–orbit coupling, 3.83, so their edges may be other states than the real ones, or have other shapes.", "The remaining notes are on the crystal's structure and ground state.", "Its volume ends 6% smaller than in the measured structure from which it began. The calculation leaves out thermal and zero-point expansion.", "In our tests on crystals of molecules, so narrow a gap in r²SCAN+rVV10 was typically 40 to 50% narrower than HSE06's."], "on_the_method": {"known_error": "We have no test on crystals of molecules or on bands as narrow as its electrons' and holes', whose masses depend strongly on the functional, and whose real carriers often hop as small polarons."}}, "run_times": {"this_property": ["r²SCAN+rVV10 single point with band energies, 4 runs (79 atoms, 12 k-points): from 25 s (bands at 32 k-points) to 2.3 min (bands at 320 k-points) on 16 vCPUs (Intel Xeon), summing to 5.2 min.", "BoltzTraP2, band interpolation and Boltzmann transport (79 atoms, 4 bands, 42 irreducible k-points): 2 s on 4 vCPUs (AMD EPYC).", "Together these used 84 vCPU-minutes."]}}